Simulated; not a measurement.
{"formula": "TlSrAlF6", "space_group": "Imma", "property": "orbital make-up of the electronic states", "method": {"name": "r²SCAN, with Löwdin's projections of the states", "program": "our DFT code", "known_error": "In our tests on 61 crystals, our DFT code and VASP agreed within 0.05 eV on a centre and 1 point on a share nine times in ten, but another choice of orbitals often changes a share by 10 to 60% of itself, and typically moves a centre by 0.1 eV, or by 0.3 for an early metal's d and 0.7 for a metal's p."}, "notes": ["Our DFT code projects the states on free atoms' orbitals, made orthogonal by Löwdin's method, and our own script averages over energy, so counts and shares are approximate.", "A shell's centre is the mean energy of the middle 80% of its filled states, over all its element's atoms, and its marks are the means around their 10% and 90% points. Its count includes its share of the bonds, so a formally empty shell has one too.", "What a shell has below the lowest energy that is counted, as in the 2s bands of N, O and F, is left out, so its count can be short.", "Energies are from the valence-band top, and states are counted down to −12 eV, or −17 for Tl 6s. A shell may have gaps between its marks, so its centre is a mean and needn't be a level. Weight in a distant band can pull a mark far out, and the centre too.", "The shares of the highest filled and the lowest empty state are means over any states that are degenerate with them. Those within 0.3 eV can differ, since a flatter band nearby can outweigh that state.", "The rest of the states lies in shells that aren't named, such as most elements' outer s, or in no orbital, as between the atoms. Most metals' empty p shells aren't projected on, so their neighbours' counts and shares take in part of that weight.", "The empty d shell of Sr is projected on for the shares, and not for the counts.", "The d shell of Sr is wide enough to take in part of the neighbours' states, so its weight in the filled states can be too high.", "These states are calculated without spin–orbit coupling, which would split Tl 6p.", "The remaining notes are on the crystal's structure and ground state.", "Without spin–orbit coupling, the gap in r²SCAN of a halide of Tl or Pb is typically about 10% too narrow.", "With spin–orbit coupling a gap in r²SCAN is usually too narrow, so it needn't be nearer the real one than the gap without."], "values": {"filled_shells": {"Tl 6s": {"electrons_per_atom": 1.9, "centre_eV": -1.41, "lower_mark_eV": -3.7, "upper_mark_eV": -0.1}, "Tl 6p": {"electrons_per_atom": 0.3, "centre_eV": -2.46, "lower_mark_eV": -3.8, "upper_mark_eV": -1.5}, "Al 3p": {"electrons_per_atom": 0.5, "centre_eV": -4.21, "lower_mark_eV": -6.1, "upper_mark_eV": -2.5}, "F 2p": {"electrons_per_atom": 5.7, "centre_eV": -2.55, "lower_mark_eV": -4.7, "upper_mark_eV": -1.3}}, "shares_within_0.3_eV_of_the_valence_band_top_percent": {"Tl 6s": 51, "F 2p": 45, "Sr 4d": 1, "the rest": 2}, "shares_within_0.3_eV_of_the_conduction_band_bottom_percent": {"Tl 6p": 76, "F 2p": 4, "Sr 4d": 4, "Al 3p": 1, "Tl 6s": 1, "the rest": 15}, "shares_of_the_highest_filled_state_percent": {"Tl 6s": 54, "F 2p": 45, "the rest": 1}, "shares_of_the_lowest_empty_state_percent": {"Tl 6p": 72, "Sr 4d": 5, "F 2p": 2, "Tl 6s": 1, "Al 3p": 1, "the rest": 18}}, "structure": {"cell": {"a": 7.208, "b": 8.038, "c": 9.798}, "sites": [["Tl", "4e", 0, 0.25, 0.594], ["Sr", "4a", 0, 0, 0], ["Al", "4c", 0.25, 0.25, 0.25], ["F", "4e", 0, 0.25, 0.2002], ["F", "4e", 0, 0.25, 0.8734], ["F", "16j", 0.2158, 0.0932, 0.3764]], "relaxed_in": "r²SCAN", "starting_structure": "a calculated one from the Alexandria database"}, "ground_state": {"method": "r²SCAN", "program": "our DFT code", "energy_above_hull_meV_per_atom": 30, "magnetic_order": "none"}, "run_times": {"this_property": ["Our DFT code, r²SCAN single point with density of states, 2 runs (18 atoms, 5×5×5 k-mesh, 10×10×10 k-mesh for the density of states): 26 to 32 s each on 16 vCPUs (Intel Xeon).", "Of these, the runs added for the analysis of the shells (methods run: r²SCAN) used 6.9 vCPU-minutes.", "Of these, the runs added for the analysis of the band edges (methods run: r²SCAN) used 8.5 vCPU-minutes.", "A calculation may also rest on runs that weren't added for it."]}}